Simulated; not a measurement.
{"formula": "ScHfCoRu", "space_group": "F-43m", "property": "plasma frequency and Fermi velocity", "method": {"name": "r²SCAN", "program": "The DFT code and BoltzTraP2 26.3.1", "known_error": "In our tests on 28 metals, its plasma frequencies missed the measured ones by 13% in the median and were mostly too high, most of all in the magnets Fe and FeSn, at 1.7 and 2.6 times the measured."}, "notes": ["BoltzTraP2 interpolated the bands from 390 irreducible k-points. The sums over the Fermi surface are at 300 K, without spin–orbit coupling. The plasma frequency is Drude's, unscreened. All electrons are taken to have one mean free path λ, which isn't calculated. Correlations that make electrons heavier are left out.", "These are the figures of the magnetic order that is given, and can change much with that order.", "The remaining notes are on the crystal's structure and ground state.", "r²SCAN puts the magnetic metals Cr, Fe and Co too low in energy beside many of their compounds, so one that has been made can seem unstable, most of all where that element is among its competing phases.", "r²SCAN can give a metal moments that are too large, or that the real one lacks, and can choose the wrong order."], "caution": "The crystal's structure or ground state is in some doubt; see the notes after the results.", "values": {"plasma_frequency_eV": 4.15, "rms_fermi_velocity_1e5_m_per_s": 6.0, "resistivity_times_mean_free_path_1e-16_ohm_m2": 17.7}, "structure": {"cell": {"a": 6.364}, "sites": [["Sc", "4a", 0, 0, 0], ["Hf", "4b", 0.5, 0.5, 0.5], ["Co", "4c", 0.25, 0.25, 0.25], ["Ru", "4d", 0.75, 0.75, 0.75]], "relaxed_in": "r²SCAN", "starting_structure": "a calculated one from the Alexandria database"}, "ground_state": {"method": "r²SCAN", "program": "dft", "energy_above_hull_meV_per_atom": 22, "magnetic_order": "antiferromagnetic"}, "notes_on_the_results": {"notes": ["On their own k-mesh, these sums have 0.29 states per eV and atom at the Fermi level.", "The remaining notes are on the crystal's structure and ground state.", "In its magnetic order, a distortion strains the crystal by up to 0.2%, which is averaged out in the structure that is given."]}, "run_times": {"this_property": ["r²SCAN single point with band energies, 5 runs (8 atoms, 640 k-points, spin-polarised): from 26 s (bands at 168 k-points) to 66 s (bands at 320 k-points) on 16 vCPUs (Intel Xeon), summing to 3.8 min.", "BoltzTraP2, band interpolation and Boltzmann transport, 3 runs (8 atoms): from 5 s (10 bands, 72 irreducible k-points) to 6 s (10 bands, 390 irreducible k-points) on 4 vCPUs (AMD EPYC), summing to 17 s.", "Together these used 62 vCPU-minutes."]}}